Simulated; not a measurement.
{"formula": "HfTi3In2C2", "space_group": "P3m1", "property": "Bader charges", "method": {"name": "r²SCAN, with Bader's analysis of the density", "program": "our DFT code", "known_error": "In our tests on over 100 crystals, our DFT code's and VASP's mean charges of an element differed by 0.01 e in the median, and by about 0.3 e at most, in perchlorates, where our DFT code's match a calculation with all the electrons."}, "notes": ["A Bader charge is not an oxidation state: in a salt it's usually smaller, and in an alloy it also counts how the atoms share the space.", "Our own script averages the atoms' charges, and gives any maximum of the density on a bond between two like atoms of a non-metal or metalloid to those atoms.", "Electrons between the atoms, as in an electride, count as an atom's unless the density has a maximum there.", "The values leave out spin–orbit coupling."], "values": {"mean_charges_e": {"Hf": 1.54, "Ti": 1.49, "In": -0.84, "C": -2.17}, "mean_basin_volumes_Å3": {"Hf": 14.0, "Ti": 10.3, "In": 26.4, "C": 13.9}}, "structure": {"cell": {"a": 3.183, "c": 14.304}, "sites": [["Hf", "1a", 0, 0, 0], ["Ti", "1a", 0, 0, 0.3452], ["Ti", "1b", "1/3", "2/3", 0.4985], ["Ti", "1b", "1/3", "2/3", 0.8356], ["In", "1a", 0, 0, 0.667], ["In", "1b", "1/3", "2/3", 0.1775], ["C", "1c", "2/3", "1/3", 0.4216], ["C", "1c", "2/3", "1/3", 0.9111]], "relaxed_in": "r²SCAN", "starting_structure": "a calculated one from the Open Quantum Materials Database"}, "ground_state": {"method": "r²SCAN", "program": "our DFT code", "energy_above_hull_meV_per_atom": 18, "magnetic_order": "none"}, "run_times": {"this_property": ["Our DFT code, r²SCAN single point with Bader charges (8 atoms, 882 k-points): 41 s on 4 vCPUs (AMD EPYC)."]}}